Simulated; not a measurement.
{"formula": "NaSr3MoO6", "space_group": "C2/c", "property": "magnetic ground state among collinear orders", "method": {"name": "r²SCAN+U (U = 2.7 eV on Mo)", "program": "dft", "known_error": "On oxides and halides with a U in our tests, it told rightly whether a magnet has a net moment or is an antiferromagnet in 158 of 184, missed measured ordered moments by 0.3 μB on average, and gave an order to 10 of 11 that really have none. Its competing phases and elements may have used any of our builds. Put on one zero, their energies agreed within 0.13 meV per atom in nine of ten, but about one magnetic run in fifty ended in another state."}, "notes": ["The moments are spins alone, and a site's is that within a sphere whose radius is about 0.4 of its atom's shortest bond. That holds only a third to three quarters of a 4d or 5d ion's spin.", "The gap in r²SCAN+U may be too narrow, but a U on Mo or W can also open a gap in a crystal that is really a metal.", "A U can give moments to a compound with one d electron that really has none, as it does the metal SrVO₃, and VO₂, whose ions really pair.", "With a U, an order of the d orbitals can distort a crystal far more than it really does."], "caution": "Some of these results are doubtful; see the notes after them.", "values": {"magnetic_order": "ferromagnetic", "kind_of_order_is_decided_in_this_method": true, "net_moment_μB_per_formula_unit": 1.0, "magnetisation_T": 0.074, "site_moments_μB": {"Mo": 0.53}, "list_of_orders_from_another_structure_or_filling": [{"order": "parallel spins", "energy_meV_per_magnetic_atom": 0}, {"order": "spins opposed in none of the Mo–Mo pairs at 5.77 Å, all at 5.88 Å, half at 5.97 Å and half at 6.79 Å", "energy_meV_per_magnetic_atom": 1.1}, {"order": "spins opposed in half of the Mo–Mo pairs at 5.77 Å, half at 5.88 Å, half at 5.97 Å and none at 6.79 Å", "energy_meV_per_magnetic_atom": 1.1}, {"order": "spins opposed in none of the Mo–Mo pairs at 5.77 Å, half at 5.88 Å, 3/4 at 5.97 Å and 3/4 at 6.79 Å", "energy_meV_per_magnetic_atom": 1.2}, {"order": "spins opposed in all of the Mo–Mo pairs at 5.77 Å, all at 5.88 Å, none at 5.97 Å and all at 6.79 Å", "energy_meV_per_magnetic_atom": 1.3}]}, "structure": {"cell": {"a": 9.606, "b": 9.769, "c": 6.718, "beta": 91.95}, "sites": [["Na", "4e", 0, 0.7431, 0.25], ["Sr", "4e", 0, 0.3963, 0.25], ["Sr", "8f", 0.1743, 0.0706, 0.3949], ["Mo", "4c", 0.25, 0.25, 0], ["O", "8f", 0.0709, 0.1491, 0.0522], ["O", "8f", 0.1403, 0.4204, 0.9243], ["O", "8f", 0.2405, 0.1894, 0.727]], "relaxed_in": "r²SCAN+U (U = 2.7 eV on Mo)", "starting_structure": "a guess, made by putting other elements into another crystal's structure, and relaxing or resizing it with learned potentials"}, "ground_state": {"method": "r²SCAN+U", "program": "dft", "energy_above_hull_meV_per_atom": 0}, "notes_on_the_results": {"notes": ["By their coarse meshes of k-points, the list's energies can be several meV off.", "The runs in the list of orders may have had another structure, spin state or filling of the orbitals than the ground state, so their energies needn't measure the coupling of its spins.", "The crystal's relaxation began in space group R-3c with 22 atoms in the primitive cell, and didn't keep that symmetry.", "This is the lowest state found from ten collinear starts. The list's distances and energies, per Mo, are from rougher runs with fewer k-points, on the structure to which parallel spins first relaxed. With the two compared states relaxed and with the full k-points, the best other state lies 1.2 meV per Mo higher. The two may differ in their structure, moments or orbitals as well as their order, so that needn't be a coupling of the spins, and the lead may be smaller. The list leaves out further states.", "Parallel spins end 12.8 meV per Mo lower from a later start than from an earlier one, which may come from another structure, other moments or another filling of the orbitals.", "The electrons with a U may settle in several states, and this is the lowest that a search found in this cell. The orbitals with a U have less symmetry than the starting structure, and the atoms were free to follow."]}}